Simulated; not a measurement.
{"material": "YPt₃ on GaP(001)", "family": "metallic compounds on III–V and II–VI semiconductors", "design": {"semiconductor": "GaP", "face": "(001)", "contact": "YPt3"}, "name": "YPt₃ on GaP(001)", "semiconductor": "GaP", "semiconductor_face": "(001)", "contact": "YPt3", "contact_structure": "relaxed from COD 1537937", "contact_space_group": "Pm-3m", "spin": "none, so any magnetic order is left out", "terminating_element": null, "segregated_element": null, "method": "Periodic cells of alternating semiconductor and contact, each with two interfaces and its own orientation of the contact, which takes the strain. The learned potential PET-MAD chose each cell's endings and arrangement. Our DFT code then relaxed all but the semiconductor's middle in r²SCAN (PAW, 480 eV). A barrier joins r²SCAN's Fermi level to the bulk's HSE06 band edges through the electrostatic potential in that middle, with spin–orbit coupling in the valence edge. It and the interface energy are means of the cell's two interfaces. The interface energy is against the bulk semiconductor and the strained contact, whose strain energy is the learned potential's, at the chemical potentials given, which are in the middle of any range that is left free, and against the pure element for any added atoms. That with no reservoir has each cell at the potentials that favour it least, of those that the two crystals allow. A relaxation has settled once its forces are under 0.12 eV/Å and the next step promises under 0.03 eV, or once they are under 0.35 eV/Å and two steps have gained under 0.03 eV.", "check_against_measurements": {"summary": "This method failed its comparison with measurements on such contacts. Against 47 published barriers of cleanly laid contacts on III–V crystals, nearly all pure metals and two on an antimony-covered face, it was 0.30 eV off (root mean square), and 0.19 eV too low on average. The difference between two contacts on one crystal was 0.22 eV off, which is worse than the 0.17 eV of predicting none, though the difference between two semiconductors under one metal did beat that. These compounds, the ordered alloys and interface energies are unchecked. So these values are this method's, and aren't known to be a real contact's.", "properties": {}}, "notes": ["every interface is clean and at 0 K; the search lets the outer 3 to 4 Å of each crystal mix, which for a reactive metal can take up most or all of the contact, as that may be only 11 Å thick", "the search is short and can miss the lowest arrangement, and the barriers have no image lowering or band bending", "the k-mesh is shifted to leave out the zone's centre, so states at a band's very edge aren't sampled; a negative barrier means that the Fermi level lies in the band, and its size is rough", "VASP supplied the band edges' small steps from the k-mesh to the true extrema, and the spin–orbit shift"], "caution": "Some of these results are doubtful; see the notes after them.", "electron_barrier_eV": 1.19, "hole_barrier_eV": 1.05, "hse06_band_gap_eV": 2.23, "interface_energy_J_per_m2": 0.35, "interface_energy_with_no_reservoir_J_per_m2": 1.1, "values_are": "means over the cells", "cells_without_a_result": 0, "barrier_standard_error_eV": 0.11, "barrier_standard_error_is": "from the difference between a cell's two interfaces", "chemical_potentials_against_the_elements_eV": {"Ga": -0.53, "P": -0.53, "Y": -2.14, "Pt": -0.71}, "cells": [{"contact_face": "(110)", "contact_strains_percent": [-0.2, -5.9], "area_angstrom2": 89.1, "formula": "Ga51P54Pt56Y20", "electron_barrier_eV": 1.16, "hole_barrier_eV": 1.07, "interface_energy_J_per_m2": 0.34, "rough_electron_barriers_at_the_semiconductors_upper_and_lower_faces_from_the_field_in_its_middle_eV": [1.48, 0.84], "k_mesh": [4, 2, 1], "largest_force_eV_per_angstrom": 0.094, "relaxation_settled": true, "thickest_mixed_layer_angstrom": 0.0, "contact_atoms": 76, "contact_atoms_over_3.6_angstrom_from_the_semiconductors": 48, "structure_from_the_learned_potential": {"lattice_angstrom": [[7.707, 0.0, 0.0], [0.0, 11.561, 0.0], [1.926, -3.178, 39.0]], "species": ["Y", "Y", "Y", "Y", "Pt", "Pt", "Pt", "Pt", "Pt", "Pt", "Pt", "Pt", "Pt", "Pt", "Pt", "Pt", "Pt", "Pt", "Pt", "Pt", "Y", "Y", "Y", "Y", "P", "Ga", "Ga", "Ga", "P", "P", "P", "P", "P", "Ga", "Ga", "Ga", "Ga", "Ga", "Ga", "P", "P", "P", "P", "P", "P", "Ga", "Ga", "Ga", "Ga", "Ga", "Ga", "P", "P", "P", "P", "P", "P", "Ga", "Ga", "Ga", "Ga", "Ga", "Ga", "P", "P", "P", "P", "P", "P", "Ga", "Ga", "Ga", "Ga", "Ga", "Ga", "P", "P", "P", "P", "P", "P", "Ga", "Ga", "Ga", "Ga", "Ga", "Ga", "P", "P", "P", "P", "P", "P", "Ga", "Ga", "Ga", "Ga", "Ga", "Ga", "P", "P", "P", "P", "P", "P", "Ga", "Ga", "Ga", "Ga", "Ga", "Ga", "P", "P", "P", "P", "P", "P", "Ga", "Ga", "Ga", "Ga", "Ga", "Ga", "P", "P", "P", "P", "P", "P", "Pt", "Pt", "Pt", "Pt", "Pt", "Pt", "Y", "Y", "Y", "Y", "Pt", "Pt", "Pt", "Pt", "Pt", "Pt", "Pt", "Pt", "Pt", "Pt", "Y", "Y", "Y", "Y", "Pt", "Pt", "Pt", "Pt", "Pt", "Pt", "Pt", "Pt", "Pt", "Pt", "Pt", "Pt", "Y", "Y", "Y", "Y", "Pt", "Pt", "Pt", "Pt", "Pt", "Pt", "Pt", "Pt", "Pt", "Pt", "Pt", "Pt"], "cartesian_positions_angstrom": [[5.792, 7.001, -15.888], [1.908, 7.001, -15.888], [5.794, 1.268, -15.798], [1.907, 1.269, -15.797], [1.91, 9.915, -15.786], [5.792, 9.915, -15.787], [5.801, 4.133, -15.722], [1.902, 4.133, -15.721], [3.85, 8.512, -14.357], [3.853, 11.265, -14.32], [-0.004, 8.53, -14.28], [-0.002, 11.289, -14.216], [3.852, 5.52, -14.237], [3.854, 2.841, -14.188], [-0.002, 5.472, -14.186], [-0.003, 2.773, -14.106], [1.947, 7.024, -13.003], [5.754, 7.025, -13.003], [5.734, 1.195, -12.867], [1.971, 1.196, -12.865], [2.018, 9.87, -12.627], [5.681, 9.871, -12.626], [1.876, 4.225, -12.289], [5.82, 4.228, -12.289], [3.853, 2.002, -11.92], [-0.004, 7.551, -11.613], [-0.0, 0.386, -11.613], [3.851, 7.392, -11.487], [0.002, 9.733, -10.358], [3.853, 9.553, -10.361], [0.003, 5.656, -10.268], [7.699, 2.264, -10.289], [3.855, 5.44, -10.224], [5.759, 9.605, -8.949], [1.951, 9.606, -8.946], [5.788, 5.733, -8.883], [1.924, 5.735, -8.882], [1.568, 1.983, -8.637], [6.131, 1.983, -8.634], [1.942, 11.535, -7.547], [5.764, 11.533, -7.546], [5.788, 7.698, -7.549], [1.921, 7.698, -7.548], [1.945, 3.886, -7.414], [5.763, 3.887, -7.411], [3.853, 0.006, -6.127], [3.854, 3.852, -6.065], [3.855, 7.713, -6.164], [0.0, -0.012, -6.127], [0.002, 3.86, -6.069], [0.001, 7.707, -6.159], [3.854, 1.927, -4.769], [3.854, 5.781, -4.769], [3.854, 9.634, -4.769], [0.0, 1.927, -4.769], [0.0, 5.781, -4.769], [0.0, 9.634, -4.769], [5.781, 9.634, -3.406], [5.781, 1.927, -3.406], [5.781, 5.781, -3.406], [1.927, 9.634, -3.406], [1.927, 1.927, -3.406], [1.927, 5.781, -3.406], [5.781, 0.0, -2.044], [5.781, 3.854, -2.044], [5.781, 7.708, -2.044], [1.927, 0.0, -2.044], [1.927, 3.854, -2.044], [1.927, 7.708, -2.044], [0.0, 7.708, -0.681], [0.0, 0.0, -0.681], [0.0, 3.854, -0.681], [3.854, 7.708, -0.681], [3.854, 0.0, -0.681], [3.854, 3.854, -0.681], [0.0, 9.634, 0.681], [0.0, 1.927, 0.681], [0.0, 5.781, 0.681], [3.854, 9.634, 0.681], [3.854, 1.927, 0.681], [3.854, 5.781, 0.681], [1.927, 5.781, 2.044], [1.927, 9.634, 2.044], [1.927, 1.927, 2.044], [5.781, 5.781, 2.044], [5.781, 9.634, 2.044], [5.781, 1.927, 2.044], [1.927, 7.708, 3.406], [1.927, 0.0, 3.406], [1.927, 3.854, 3.406], [5.781, 7.708, 3.406], [5.781, 0.0, 3.406], [5.781, 3.854, 3.406], [3.854, 3.854, 4.769], [3.854, 7.708, 4.769], [3.854, 0.0, 4.769], [7.708, 3.854, 4.769], [7.708, 7.708, 4.769], [7.708, 0.0, 4.769], [3.852, 5.805, 6.123], [3.852, 9.634, 6.144], [3.853, 1.901, 6.123], [7.706, 5.805, 6.123], [7.706, 9.634, 6.144], [7.706, 1.9, 6.123], [5.78, 5.838, 7.485], [5.78, 1.87, 7.485], [1.926, 1.87, 7.485], [1.926, 5.838, 7.485], [5.779, 9.635, 7.52], [1.925, 9.635, 7.52], [5.782, 3.853, 8.718], [1.928, 3.853, 8.718], [5.779, 7.74, 8.924], [5.779, 11.528, 8.926], [1.926, 7.74, 8.925], [1.925, 11.528, 8.927], [3.856, 3.852, 10.026], [0.002, 3.852, 10.026], [3.854, 7.78, 10.32], [-0.0, 7.78, 10.32], [-0.002, 11.487, 10.323], [3.852, 11.487, 10.323], [3.851, 5.693, 11.482], [7.705, 5.693, 11.482], [-0.003, 2.013, 11.485], [3.851, 2.013, 11.485], [-0.0, 9.63, 11.923], [3.853, 9.63, 11.923], [5.778, 5.254, 12.749], [1.924, 5.254, 12.749], [5.778, 2.449, 12.751], [1.924, 2.449, 12.75], [5.782, 9.63, 13.302], [1.928, 9.631, 13.303], [3.848, 7.174, 13.934], [-0.004, 0.53, 13.937], [-0.006, 7.173, 13.935], [3.849, 0.53, 13.937], [3.85, 3.852, 14.12], [-0.004, 3.853, 14.12], [1.922, 2.251, 15.52], [5.776, 2.252, 15.521], [1.921, 5.449, 15.522], [5.774, 5.449, 15.523], [5.774, 8.229, 15.702], [1.921, 8.228, 15.702], [1.92, 11.03, 15.7], [5.774, 11.029, 15.7], [7.702, 9.629, 17.201], [7.702, 3.85, 17.014], [3.847, 9.63, 17.201], [3.846, 3.849, 17.014], [7.704, 0.965, 17.117], [7.703, 6.733, 17.122], [3.85, 0.965, 17.117], [3.849, 6.733, 17.123], [1.922, 8.177, 18.677], [1.922, 2.415, 18.592], [5.776, 8.179, 18.673], [5.776, 2.416, 18.59], [1.922, 11.081, 18.671], [1.922, 5.277, 18.601], [5.776, 11.08, 18.674], [5.776, 5.276, 18.599], [7.699, 6.727, 20.157], [7.696, 0.967, 20.158], [3.852, 6.727, 20.157], [3.854, 0.967, 20.158], [7.7, 9.631, 20.195], [7.704, 3.844, 20.107], [3.853, 9.631, 20.195], [3.849, 3.844, 20.107], [1.922, 5.291, 21.655], [1.923, 11.088, 21.674], [5.776, 5.276, 21.652], [5.777, 11.09, 21.718], [1.923, 8.186, 21.699], [1.922, 2.385, 21.646], [5.776, 8.186, 21.692], [5.776, 2.387, 21.664]]}, "structure_relaxed_in_r2scan": {"lattice_angstrom": [[7.707, 0.0, 0.0], [0.0, 11.561, 0.0], [1.925, -3.178, 38.97]], "species": ["Y", "Y", "Y", "Y", "Pt", "Pt", "Pt", "Pt", "Pt", "Pt", "Pt", "Pt", "Pt", "Pt", "Pt", "Pt", "Pt", "Pt", "Pt", "Pt", "Y", "Y", "Y", "Y", "P", "Ga", "Ga", "Ga", "P", "P", "P", "P", "P", "Ga", "Ga", "Ga", "Ga", "Ga", "Ga", "P", "P", "P", "P", "P", "P", "Ga", "Ga", "Ga", "Ga", "Ga", "Ga", "P", "P", "P", "P", "P", "P", "Ga", "Ga", "Ga", "Ga", "Ga", "Ga", "P", "P", "P", "P", "P", "P", "Ga", "Ga", "Ga", "Ga", "Ga", "Ga", "P", "P", "P", "P", "P", "P", "Ga", "Ga", "Ga", "Ga", "Ga", "Ga", "P", "P", "P", "P", "P", "P", "Ga", "Ga", "Ga", "Ga", "Ga", "Ga", "P", "P", "P", "P", "P", "P", "Ga", "Ga", "Ga", "Ga", "Ga", "Ga", "P", "P", "P", "P", "P", "P", "Ga", "Ga", "Ga", "Ga", "Ga", "Ga", "P", "P", "P", "P", "P", "P", "Pt", "Pt", "Pt", "Pt", "Pt", "Pt", "Y", "Y", "Y", "Y", "Pt", "Pt", "Pt", "Pt", "Pt", "Pt", "Pt", "Pt", "Pt", "Pt", "Y", "Y", "Y", "Y", "Pt", "Pt", "Pt", "Pt", "Pt", "Pt", "Pt", "Pt", "Pt", "Pt", "Pt", "Pt", "Y", "Y", "Y", "Y", "Pt", "Pt", "Pt", "Pt", "Pt", "Pt", "Pt", "Pt", "Pt", "Pt", "Pt", "Pt"], "cartesian_positions_angstrom": [[5.795, 6.991, -15.872], [1.907, 6.991, -15.872], [5.787, 1.267, -15.798], [1.915, 1.267, -15.798], [1.909, 9.905, -15.778], [5.793, 9.905, -15.778], [5.791, 4.128, -15.717], [1.911, 4.127, -15.717], [3.851, 8.477, -14.306], [3.851, 11.259, -14.294], [-0.003, 8.529, -14.251], [-0.003, 11.305, -14.219], [3.851, 5.517, -14.228], [3.851, 2.832, -14.169], [-0.003, 5.462, -14.207], [-0.003, 2.753, -14.116], [1.925, 7.003, -13.002], [5.778, 7.003, -13.001], [5.749, 1.215, -12.88], [1.954, 1.214, -12.879], [2.019, 9.88, -12.655], [5.683, 9.88, -12.655], [1.87, 4.226, -12.354], [5.831, 4.226, -12.354], [3.851, 1.948, -11.922], [-0.002, 7.613, -11.605], [-0.003, 0.378, -11.609], [3.852, 7.413, -11.52], [-0.002, 9.744, -10.333], [3.852, 9.557, -10.365], [-0.0, 5.679, -10.292], [7.705, 2.274, -10.287], [3.854, 5.46, -10.236], [5.748, 9.604, -8.96], [1.957, 9.604, -8.961], [5.789, 5.743, -8.904], [1.918, 5.743, -8.904], [1.598, 1.976, -8.66], [6.106, 1.976, -8.659], [1.946, 11.531, -7.544], [5.759, 11.53, -7.544], [5.784, 7.7, -7.547], [1.923, 7.7, -7.547], [1.939, 3.892, -7.424], [5.767, 3.892, -7.423], [3.853, 0.01, -6.136], [3.853, 3.85, -6.083], [3.854, 7.71, -6.173], [-0.001, -0.009, -6.148], [-0.0, 3.857, -6.088], [-0.0, 7.706, -6.171], [3.854, 1.927, -4.769], [3.854, 5.781, -4.769], [3.854, 9.634, -4.769], [0.0, 1.927, -4.769], [0.0, 5.781, -4.769], [0.0, 9.634, -4.769], [5.781, 9.634, -3.406], [5.781, 1.927, -3.406], [5.781, 5.781, -3.406], [1.927, 9.634, -3.406], [1.927, 1.927, -3.406], [1.927, 5.781, -3.406], [5.781, 0.0, -2.044], [5.781, 3.854, -2.044], [5.781, 7.708, -2.044], [1.927, 0.0, -2.044], [1.927, 3.854, -2.044], [1.927, 7.708, -2.044], [0.0, 7.708, -0.681], [0.0, 0.0, -0.681], [0.0, 3.854, -0.681], [3.854, 7.708, -0.681], [3.854, 0.0, -0.681], [3.854, 3.854, -0.681], [0.0, 9.634, 0.681], [0.0, 1.927, 0.681], [0.0, 5.781, 0.681], [3.854, 9.634, 0.681], [3.854, 1.927, 0.681], [3.854, 5.781, 0.681], [1.927, 5.781, 2.044], [1.927, 9.634, 2.044], [1.927, 1.927, 2.044], [5.781, 5.781, 2.044], [5.781, 9.634, 2.044], [5.781, 1.927, 2.044], [1.927, 7.708, 3.406], [1.927, 0.0, 3.406], [1.927, 3.854, 3.406], [5.781, 7.708, 3.406], [5.781, 0.0, 3.406], [5.781, 3.854, 3.406], [3.854, 3.854, 4.769], [3.854, 7.708, 4.769], [3.854, 0.0, 4.769], [7.708, 3.854, 4.769], [7.708, 7.708, 4.769], [7.708, 0.0, 4.769], [3.853, 5.8, 6.129], [3.853, 9.634, 6.132], [3.853, 1.907, 6.129], [7.707, 5.8, 6.129], [7.707, 9.635, 6.132], [7.707, 1.907, 6.129], [5.78, 5.833, 7.5], [5.78, 1.873, 7.499], [1.926, 1.873, 7.5], [1.926, 5.833, 7.5], [5.78, 9.634, 7.51], [1.926, 9.634, 7.51], [5.778, 3.853, 8.752], [1.925, 3.853, 8.752], [5.779, 7.749, 8.914], [5.779, 11.52, 8.915], [1.925, 7.749, 8.914], [1.925, 11.519, 8.916], [3.852, 3.854, 10.074], [-0.002, 3.854, 10.074], [3.852, 7.78, 10.301], [-0.002, 7.78, 10.301], [-0.002, 11.485, 10.303], [3.852, 11.485, 10.303], [3.85, 5.729, 11.483], [7.704, 5.729, 11.483], [-0.004, 1.977, 11.488], [3.851, 1.977, 11.488], [-0.003, 9.632, 11.882], [3.852, 9.632, 11.882], [5.777, 5.269, 12.77], [1.923, 5.268, 12.772], [5.777, 2.431, 12.77], [1.923, 2.432, 12.768], [5.778, 9.63, 13.264], [1.924, 9.63, 13.261], [3.849, 7.173, 13.976], [-0.004, 0.526, 13.981], [-0.004, 7.173, 13.976], [3.85, 0.526, 13.982], [3.85, 3.851, 14.153], [-0.004, 3.851, 14.153], [1.922, 2.247, 15.512], [5.776, 2.244, 15.51], [1.922, 5.45, 15.514], [5.776, 5.447, 15.514], [5.776, 8.247, 15.686], [1.922, 8.249, 15.687], [1.922, 11.005, 15.686], [5.776, 11.004, 15.685], [7.703, 9.628, 17.218], [7.704, 3.846, 17.032], [3.849, 9.628, 17.218], [3.848, 3.846, 17.032], [7.702, 0.966, 17.107], [7.705, 6.726, 17.115], [3.85, 0.966, 17.107], [3.847, 6.725, 17.115], [1.922, 8.17, 18.674], [1.922, 2.409, 18.584], [5.776, 8.167, 18.667], [5.776, 2.412, 18.582], [1.922, 11.084, 18.669], [1.922, 5.281, 18.593], [5.776, 11.085, 18.671], [5.776, 5.286, 18.582], [7.702, 6.725, 20.152], [7.697, 0.968, 20.154], [3.85, 6.725, 20.152], [3.855, 0.968, 20.154], [7.698, 9.624, 20.182], [7.696, 3.852, 20.093], [3.854, 9.624, 20.182], [3.855, 3.852, 20.093], [1.922, 5.279, 21.645], [1.922, 11.089, 21.665], [5.776, 5.28, 21.662], [5.776, 11.094, 21.716], [1.922, 8.182, 21.695], [1.922, 2.382, 21.639], [5.776, 8.184, 21.681], [5.776, 2.387, 21.659]]}}, {"contact_face": "(100)", "contact_strains_percent": [5.2, 5.2], "area_angstrom2": 74.3, "formula": "Ga40P45Pt42Y16", "electron_barrier_eV": 1.1, "hole_barrier_eV": 1.13, "interface_energy_J_per_m2": 0.57, "rough_electron_barriers_at_the_semiconductors_upper_and_lower_faces_from_the_field_in_its_middle_eV": [1.31, 0.89], "depth_of_the_deepest_atom_whose_bonding_differs_from_the_bulks_angstrom": 4.0, "k_mesh": [4, 4, 1], "largest_force_eV_per_angstrom": 0.043, "relaxation_settled": true, "thickest_mixed_layer_angstrom": 0.4, "contact_atoms": 58, "contact_atoms_over_3.6_angstrom_from_the_semiconductors": 40, "structure_from_the_learned_potential": {"lattice_angstrom": [[3.854, 7.707, 0.0], [-7.707, 3.854, 0.0], [3.72, 1.079, 37.694]], "species": ["Pt", "Pt", "Pt", "Pt", "Pt", "Pt", "Pt", "Pt", "Pt", "Pt", "Pt", "Pt", "Y", "Y", "Y", "Y", "P", "P", "P", "P", "P", "Pt", "Pt", "Ga", "Ga", "Ga", "Ga", "Ga", "P", "P", "P", "P", "P", "Ga", "Ga", "Ga", "Ga", "Ga", "P", "P", "P", "P", "P", "Ga", "Ga", "Ga", "Ga", "Ga", "P", "P", "P", "P", "P", "Ga", "Ga", "Ga", "Ga", "Ga", "P", "P", "P", "P", "P", "Ga", "Ga", "Ga", "Ga", "Ga", "P", "P", "P", "P", "P", "Ga", "Ga", "Ga", "Ga", "Ga", "P", "P", "P", "P", "P", "Ga", "Ga", "Ga", "Ga", "Ga", "P", "P", "P", "P", "P", "Ga", "Ga", "Ga", "Ga", "Ga", "P", "P", "P", "P", "P", "Y", "Y", "Y", "Y", "Pt", "Pt", "Pt", "Pt", "Pt", "Pt", "Pt", "Pt", "Pt", "Pt", "Pt", "Pt", "Pt", "Pt", "Pt", "Pt", "Y", "Y", "Y", "Y", "Pt", "Pt", "Pt", "Pt", "Pt", "Pt", "Pt", "Pt", "Pt", "Pt", "Pt", "Pt", "Y", "Y", "Y", "Y"], "cartesian_positions_angstrom": [[-6.431, 3.498, -14.44], [-1.559, 8.334, -14.38], [-4.48, 7.28, -14.424], [2.166, 6.374, -14.391], [-3.408, 4.447, -14.404], [0.362, 2.483, -14.409], [-2.615, 1.501, -14.378], [-0.567, 5.439, -14.344], [-3.537, 9.189, -12.673], [-1.504, 3.388, -12.622], [-5.43, 5.442, -12.65], [0.295, 7.376, -12.442], [-2.507, 6.372, -12.399], [-4.475, 2.649, -12.401], [-0.655, 0.521, -12.412], [1.366, 4.429, -12.33], [-0.404, 2.844, -10.574], [-4.441, 5.353, -10.567], [-3.797, 9.658, -10.459], [0.144, 8.653, -10.256], [0.095, 6.447, -10.234], [-6.384, 3.95, -10.404], [-2.501, 4.159, -10.212], [-1.874, 9.47, -9.038], [-1.844, 1.787, -8.99], [2.074, 5.868, -8.954], [-1.685, 5.896, -8.73], [-5.833, 5.823, -8.752], [-1.988, 3.8, -7.569], [-5.766, 3.776, -7.522], [1.883, 3.938, -7.543], [2.035, 7.696, -7.46], [-1.963, 7.75, -7.42], [0.047, 7.716, -6.13], [-3.862, 3.859, -6.133], [-3.911, 7.708, -6.103], [0.069, -0.012, -6.1], [-0.036, 3.857, -6.151], [-3.854, 1.927, -4.769], [-3.854, 5.781, -4.769], [-3.854, 9.634, -4.769], [0.0, 1.927, -4.769], [0.0, 5.781, -4.769], [1.927, 5.781, -3.406], [-1.927, 1.927, -3.406], [-1.927, 5.781, -3.406], [-1.927, 9.634, -3.406], [-5.781, 5.781, -3.406], [1.927, 7.708, -2.044], [-1.927, 3.854, -2.044], [-1.927, 7.708, -2.044], [-5.781, 3.854, -2.044], [1.927, 3.854, -2.044], [-3.854, 7.708, -0.681], [0.0, 0.0, -0.681], [0.0, 3.854, -0.681], [0.0, 7.708, -0.681], [-3.854, 3.854, -0.681], [-3.854, 9.634, 0.681], [0.0, 1.927, 0.681], [0.0, 5.781, 0.681], [0.0, 9.634, 0.681], [-3.854, 5.781, 0.681], [-1.927, 5.781, 2.044], [-1.927, 9.634, 2.044], [-5.781, 5.781, 2.044], [1.927, 5.781, 2.044], [-1.927, 1.927, 2.044], [-1.927, 7.708, 3.406], [-5.781, 3.854, 3.406], [1.927, 3.854, 3.406], [1.927, 7.708, 3.406], [-1.927, 3.854, 3.406], [0.0, 3.854, 4.769], [0.0, 7.708, 4.769], [-3.854, 3.854, 4.769], [-3.854, 7.708, 4.769], [-3.854, 11.561, 4.769], [0.003, 5.782, 6.144], [0.014, 9.639, 6.096], [-3.864, 5.774, 6.159], [-3.876, 9.645, 6.138], [0.008, 1.913, 6.117], [-1.906, 9.718, 7.429], [-1.92, 1.887, 7.452], [-1.92, 5.795, 7.518], [-5.809, 5.745, 7.528], [1.913, 5.765, 7.546], [-1.941, 7.829, 8.768], [-1.864, 3.787, 8.816], [-5.795, 7.658, 8.909], [1.913, 7.719, 8.894], [-5.774, 3.831, 8.925], [-0.067, 7.849, 10.192], [-3.82, 7.813, 10.205], [-3.739, 3.796, 10.212], [-0.001, 3.702, 10.312], [3.812, 7.643, 10.338], [-2.939, 5.911, 11.395], [-0.716, 5.846, 11.472], [-4.652, 9.524, 11.617], [-0.264, 9.72, 11.69], [0.584, 1.768, 11.692], [1.215, 7.517, 13.366], [-2.56, 9.384, 13.443], [-4.744, 5.505, 13.466], [-0.808, 3.564, 13.509], [-1.75, 6.39, 13.548], [2.228, 4.694, 13.614], [0.163, 0.781, 13.766], [-3.605, 2.628, 13.84], [-3.599, 7.404, 15.394], [0.223, 5.556, 15.396], [1.21, 2.807, 15.45], [-0.761, 8.253, 15.459], [3.146, 6.559, 15.485], [-5.612, 3.615, 15.511], [-2.744, 4.579, 15.515], [-1.731, 1.646, 15.568], [-1.734, 6.462, 17.458], [2.161, 4.591, 17.415], [-3.672, 2.605, 17.418], [0.214, 0.737, 17.454], [-0.755, 3.641, 17.442], [-4.63, 5.556, 17.456], [1.16, 7.417, 17.467], [-2.675, 9.335, 17.432], [-2.712, 4.546, 19.392], [1.15, 2.652, 19.381], [-0.746, 8.416, 19.4], [3.11, 6.468, 19.378], [0.216, 5.526, 19.407], [-3.669, 7.454, 19.398], [-1.737, 1.696, 19.376], [-5.567, 3.576, 19.368], [-1.712, 6.481, 21.317], [2.143, 4.548, 21.358], [-3.672, 2.621, 21.371], [0.19, 0.709, 21.304], [-0.762, 3.605, 21.328], [-4.646, 5.516, 21.322], [1.209, 7.46, 21.328], [-2.693, 9.372, 21.324]]}, "structure_relaxed_in_r2scan": {"lattice_angstrom": [[3.854, 7.707, 0.0], [-7.707, 3.854, 0.0], [3.725, 1.078, 37.64]], "species": ["Pt", "Pt", "Pt", "Pt", "Pt", "Pt", "Pt", "Pt", "Pt", "Pt", "Pt", "Pt", "Y", "Y", "Y", "Y", "P", "P", "P", "P", "P", "Pt", "Pt", "Ga", "Ga", "Ga", "Ga", "Ga", "P", "P", "P", "P", "P", "Ga", "Ga", "Ga", "Ga", "Ga", "P", "P", "P", "P", "P", "Ga", "Ga", "Ga", "Ga", "Ga", "P", "P", "P", "P", "P", "Ga", "Ga", "Ga", "Ga", "Ga", "P", "P", "P", "P", "P", "Ga", "Ga", "Ga", "Ga", "Ga", "P", "P", "P", "P", "P", "Ga", "Ga", "Ga", "Ga", "Ga", "P", "P", "P", "P", "P", "Ga", "Ga", "Ga", "Ga", "Ga", "P", "P", "P", "P", "P", "Ga", "Ga", "Ga", "Ga", "Ga", "P", "P", "P", "P", "P", "Y", "Y", "Y", "Y", "Pt", "Pt", "Pt", "Pt", "Pt", "Pt", "Pt", "Pt", "Pt", "Pt", "Pt", "Pt", "Pt", "Pt", "Pt", "Pt", "Y", "Y", "Y", "Y", "Pt", "Pt", "Pt", "Pt", "Pt", "Pt", "Pt", "Pt", "Pt", "Pt", "Pt", "Pt", "Y", "Y", "Y", "Y"], "cartesian_positions_angstrom": [[-6.449, 3.497, -14.418], [-1.579, 8.331, -14.37], [-4.494, 7.319, -14.404], [2.183, 6.378, -14.387], [-3.422, 4.449, -14.4], [0.336, 2.512, -14.391], [-2.617, 1.51, -14.367], [-0.584, 5.454, -14.342], [-3.544, 9.224, -12.62], [-1.514, 3.427, -12.582], [-5.456, 5.452, -12.632], [0.286, 7.37, -12.42], [-2.537, 6.392, -12.424], [-4.504, 2.648, -12.437], [-0.682, 0.546, -12.438], [1.362, 4.426, -12.36], [-0.388, 2.91, -10.573], [-4.468, 5.365, -10.572], [-3.8, 9.626, -10.413], [0.148, 8.658, -10.277], [0.104, 6.454, -10.247], [-6.405, 3.903, -10.47], [-2.544, 4.139, -10.201], [-1.86, 9.505, -9.016], [-1.831, 1.783, -9.016], [2.06, 5.842, -8.935], [-1.643, 5.871, -8.742], [-5.843, 5.819, -8.779], [-1.975, 3.796, -7.573], [-5.752, 3.79, -7.51], [1.882, 3.923, -7.529], [2.033, 7.695, -7.468], [-1.956, 7.742, -7.44], [0.043, 7.714, -6.138], [-3.853, 3.861, -6.134], [-3.906, 7.708, -6.117], [0.07, -0.014, -6.109], [-0.031, 3.852, -6.151], [-3.854, 1.927, -4.769], [-3.854, 5.781, -4.769], [-3.854, 9.634, -4.769], [0.0, 1.927, -4.769], [0.0, 5.781, -4.769], [1.927, 5.781, -3.406], [-1.927, 1.927, -3.406], [-1.927, 5.781, -3.406], [-1.927, 9.634, -3.406], [-5.781, 5.781, -3.406], [1.927, 7.708, -2.044], [-1.927, 3.854, -2.044], [-1.927, 7.708, -2.044], [-5.781, 3.854, -2.044], [1.927, 3.854, -2.044], [-3.854, 7.708, -0.681], [0.0, 0.0, -0.681], [0.0, 3.854, -0.681], [0.0, 7.708, -0.681], [-3.854, 3.854, -0.681], [-3.854, 9.634, 0.681], [0.0, 1.927, 0.681], [0.0, 5.781, 0.681], [0.0, 9.634, 0.681], [-3.854, 5.781, 0.681], [-1.927, 5.781, 2.044], [-1.927, 9.634, 2.044], [-5.781, 5.781, 2.044], [1.927, 5.781, 2.044], [-1.927, 1.927, 2.044], [-1.927, 7.708, 3.406], [-5.781, 3.854, 3.406], [1.927, 3.854, 3.406], [1.927, 7.708, 3.406], [-1.927, 3.854, 3.406], [0.0, 3.854, 4.769], [0.0, 7.708, 4.769], [-3.854, 3.854, 4.769], [-3.854, 7.708, 4.769], [-3.854, 11.561, 4.769], [0.007, 5.78, 6.146], [0.014, 9.64, 6.1], [-3.866, 5.774, 6.16], [-3.869, 9.643, 6.138], [0.006, 1.916, 6.118], [-1.904, 9.706, 7.448], [-1.922, 1.888, 7.466], [-1.92, 5.789, 7.52], [-5.813, 5.749, 7.535], [1.921, 5.763, 7.548], [-1.934, 7.809, 8.789], [-1.872, 3.793, 8.834], [-5.796, 7.664, 8.916], [1.917, 7.715, 8.894], [-5.782, 3.832, 8.924], [-0.054, 7.835, 10.211], [-3.82, 7.804, 10.228], [-3.764, 3.801, 10.225], [-0.004, 3.716, 10.327], [3.809, 7.639, 10.354], [-2.938, 5.903, 11.421], [-0.719, 5.838, 11.499], [-4.685, 9.514, 11.628], [-0.266, 9.712, 11.684], [0.595, 1.766, 11.688], [1.206, 7.508, 13.416], [-2.552, 9.4, 13.448], [-4.764, 5.508, 13.498], [-0.802, 3.574, 13.535], [-1.762, 6.421, 13.545], [2.217, 4.674, 13.6], [0.16, 0.769, 13.74], [-3.604, 2.648, 13.808], [-3.607, 7.433, 15.394], [0.202, 5.556, 15.416], [1.198, 2.799, 15.46], [-0.761, 8.282, 15.456], [3.135, 6.545, 15.461], [-5.602, 3.614, 15.493], [-2.738, 4.6, 15.5], [-1.738, 1.639, 15.547], [-1.736, 6.477, 17.439], [2.151, 4.605, 17.399], [-3.672, 2.619, 17.379], [0.221, 0.745, 17.401], [-0.764, 3.637, 17.442], [-4.626, 5.566, 17.444], [1.164, 7.427, 17.458], [-2.688, 9.352, 17.427], [-2.708, 4.562, 19.373], [1.15, 2.654, 19.358], [-0.753, 8.429, 19.374], [3.102, 6.485, 19.358], [0.208, 5.531, 19.384], [-3.659, 7.456, 19.377], [-1.733, 1.688, 19.354], [-5.579, 3.597, 19.334], [-1.718, 6.497, 21.32], [2.137, 4.542, 21.334], [-3.666, 2.638, 21.337], [0.185, 0.702, 21.28], [-0.768, 3.605, 21.284], [-4.646, 5.525, 21.279], [1.189, 7.467, 21.286], [-2.695, 9.381, 21.278]]}}, {"contact_face": "(110)", "contact_strains_percent": [-0.2, -5.9], "area_angstrom2": 89.1, "formula": "Ga51P53Pt52Y21", "electron_barrier_eV": 1.36, "hole_barrier_eV": 0.87, "interface_energy_J_per_m2": 0.46, "rough_electron_barriers_at_the_semiconductors_upper_and_lower_faces_from_the_field_in_its_middle_eV": [1.55, 1.17], "k_mesh": [6, 2, 1], "largest_force_eV_per_angstrom": 0.119, "relaxation_settled": true, "thickest_mixed_layer_angstrom": 1.8, "contact_atoms": 73, "contact_atoms_over_3.6_angstrom_from_the_semiconductors": 44, "structure_from_the_learned_potential": {"lattice_angstrom": [[3.854, 3.854, 0.0], [-11.561, 11.561, 0.0], [2.625, -3.052, 38.257]], "species": ["Y", "Y", "Pt", "Y", "Y", "Pt", "Pt", "Pt", "Pt", "Pt", "Pt", "Pt", "Pt", "Pt", "Pt", "Pt", "Pt", "Y", "Y", "Y", "P", "Y", "P", "Pt", "Pt", "Y", "P", "P", "P", "P", "Ga", "Ga", "Ga", "Ga", "Ga", "Ga", "P", "P", "P", "P", "P", "P", "Ga", "Ga", "Ga", "Ga", "Ga", "Ga", "P", "P", "P", "P", "P", "P", "Ga", "Ga", "Ga", "Ga", "Ga", "Ga", "P", "P", "P", "P", "P", "P", "Ga", "Ga", "Ga", "Ga", "Ga", "Ga", "P", "P", "P", "P", "P", "P", "Ga", "Ga", "Ga", "Ga", "Ga", "Ga", "P", "P", "P", "P", "P", "P", "Ga", "Ga", "Ga", "Ga", "Ga", "Ga", "P", "P", "P", "P", "P", "P", "Ga", "Ga", "Ga", "Ga", "Ga", "Ga", "P", "P", "P", "P", "P", "P", "Ga", "Ga", "Ga", "Ga", "Ga", "Ga", "P", "P", "P", "P", "Pt", "P", "Pt", "Ga", "Pt", "Ga", "Ga", "Y", "Y", "Y", "Pt", "Pt", "Y", "Pt", "Pt", "Pt", "Pt", "Pt", "Pt", "Pt", "Pt", "Pt", "Pt", "Pt", "Y", "Y", "Y", "Y", "Pt", "Pt", "Pt", "Pt", "Pt", "Pt", "Pt", "Pt", "Pt", "Y", "Y", "Y", "Y", "Pt", "Pt", "Pt", "Pt", "Pt", "Pt", "Pt", "Pt", "Pt", "Pt", "Pt", "Pt"], "cartesian_positions_angstrom": [[-1.271, 2.373, -15.408], [-9.988, 11.098, -15.305], [-5.129, 10.15, -15.329], [-7.024, 8.189, -15.244], [-4.163, 5.3, -15.275], [0.678, 4.261, -15.299], [-2.206, 7.196, -15.289], [-8.047, 13.006, -15.183], [0.182, 6.646, -13.943], [-5.662, 12.566, -13.834], [-4.561, 7.78, -13.842], [-7.554, 10.672, -13.743], [-1.788, 4.817, -13.8], [-2.67, 9.621, -13.797], [1.134, 1.906, -13.712], [2.986, 3.801, -13.646], [-1.368, 2.476, -12.455], [-5.037, 10.277, -12.398], [-2.208, 7.166, -12.228], [-8.08, 12.965, -12.011], [-7.598, 8.981, -12.055], [0.564, 4.364, -12.136], [-10.921, 11.983, -11.938], [-3.372, 4.002, -11.552], [-9.393, 10.298, -11.487], [-5.652, 7.06, -11.398], [0.031, 1.973, -10.452], [-3.755, 9.286, -10.175], [0.005, 6.078, -10.097], [-3.706, 5.707, -10.092], [-10.233, 9.832, -9.202], [2.004, 5.755, -8.868], [-1.808, 9.478, -8.701], [-1.829, 5.821, -8.693], [2.32, 1.938, -8.972], [-5.384, 9.636, -8.604], [-5.858, 11.684, -7.658], [-9.704, 11.57, -7.604], [1.952, 3.82, -7.53], [-5.837, 7.668, -7.469], [-1.822, 3.827, -7.469], [-1.91, 7.676, -7.297], [-7.807, 7.734, -6.144], [-7.767, 11.543, -6.199], [0.102, 7.697, -6.096], [-3.89, 7.704, -6.065], [0.004, 0.02, -6.15], [0.071, 3.846, -6.116], [-7.708, 9.634, -4.769], [-7.708, 13.488, -4.769], [-3.854, 5.781, -4.769], [-3.854, 9.634, -4.769], [0.0, 1.927, -4.769], [0.0, 5.781, -4.769], [-5.781, 5.781, -3.406], [-5.781, 9.634, -3.406], [1.927, 5.781, -3.406], [-1.927, 5.781, -3.406], [-9.634, 9.634, -3.406], [1.927, 1.927, -3.406], [-5.781, 7.708, -2.044], [-5.781, 11.561, -2.044], [-1.927, 3.854, -2.044], [-1.927, 7.708, -2.044], [-9.634, 11.561, -2.044], [1.927, 3.854, -2.044], [0.0, 7.708, -0.681], [-3.854, 7.708, -0.681], [0.0, 0.0, -0.681], [0.0, 3.854, -0.681], [-3.854, 11.561, -0.681], [-7.708, 11.561, -0.681], [-3.854, 5.781, 0.681], [-3.854, 9.634, 0.681], [0.0, 1.927, 0.681], [0.0, 5.781, 0.681], [-7.708, 9.634, 0.681], [-7.708, 13.488, 0.681], [1.927, 5.781, 2.044], [-1.927, 5.781, 2.044], [-9.634, 9.634, 2.044], [1.927, 1.927, 2.044], [-5.781, 5.781, 2.044], [-5.781, 9.634, 2.044], [-1.927, 3.854, 3.406], [-1.927, 7.708, 3.406], [-9.634, 11.561, 3.406], [1.927, 3.854, 3.406], [-5.781, 7.708, 3.406], [-5.781, 11.561, 3.406], [0.0, 0.0, 4.769], [0.0, 3.854, 4.769], [-3.854, 11.561, 4.769], [-7.708, 11.561, 4.769], [0.0, 7.708, 4.769], [-3.854, 7.708, 4.769], [0.012, 1.923, 6.149], [0.015, 5.78, 6.114], [-7.734, 9.637, 6.132], [-7.704, 13.496, 6.122], [-3.856, 5.773, 6.13], [-3.862, 9.632, 6.113], [-5.791, 9.635, 7.468], [-1.902, 5.742, 7.473], [-1.945, 9.624, 7.487], [1.923, 5.779, 7.511], [-9.598, 13.49, 7.521], [-9.664, 9.669, 7.527], [-1.93, 7.663, 8.809], [-5.815, 11.554, 8.826], [-5.821, 7.713, 8.82], [1.924, 3.859, 8.878], [-1.885, 3.851, 8.885], [-9.599, 11.589, 8.932], [-3.872, 7.681, 10.143], [-3.862, 3.87, 10.173], [-3.913, 11.59, 10.186], [-0.012, 0.216, 10.274], [-7.645, 11.53, 10.33], [0.037, 3.727, 10.356], [-3.949, 9.593, 11.427], [-7.662, 13.607, 11.523], [0.219, 5.816, 11.59], [-3.893, 5.761, 11.591], [1.485, 1.902, 11.791], [-7.839, 9.537, 11.787], [-1.194, 1.981, 11.892], [-6.027, 6.404, 12.802], [-9.739, 9.952, 13.17], [0.168, 0.516, 13.507], [-2.534, 3.274, 13.521], [-2.217, 6.935, 13.565], [-5.436, 10.096, 13.675], [0.5, 3.971, 13.747], [-7.368, 8.222, 13.825], [-4.256, 5.08, 13.953], [-8.421, 12.692, 14.07], [-4.878, 7.591, 15.163], [-2.971, 9.461, 15.2], [-1.916, 4.698, 15.451], [-7.826, 10.392, 15.464], [2.75, 3.658, 15.511], [-0.086, 6.57, 15.486], [-5.901, 12.294, 15.493], [0.852, 1.775, 15.589], [-2.576, 7.152, 16.786], [-5.336, 9.896, 16.844], [0.372, 4.202, 16.914], [-7.258, 7.961, 16.897], [-10.216, 10.871, 16.926], [-4.469, 5.2, 16.933], [-1.558, 2.264, 16.978], [-8.278, 12.792, 17.002], [-2.987, 9.476, 18.453], [-5.84, 12.308, 18.424], [2.787, 3.684, 18.453], [-0.128, 6.634, 18.425], [-4.912, 7.558, 18.453], [-7.773, 10.378, 18.425], [0.854, 1.751, 18.474], [-2.056, 4.702, 18.408], [-5.381, 9.93, 19.952], [-8.276, 12.811, 19.95], [0.364, 4.194, 19.925], [-2.51, 7.08, 19.926], [-7.312, 8.009, 19.954], [-10.199, 10.882, 19.906], [-1.561, 2.268, 19.962], [-4.437, 5.158, 19.972], [-4.921, 7.553, 21.498], [-7.787, 10.402, 21.44], [0.863, 1.758, 21.424], [-2.026, 4.663, 21.446], [-2.984, 9.485, 21.49], [-5.866, 12.324, 21.442], [2.79, 3.685, 21.407], [-0.091, 6.593, 21.451]]}, "structure_relaxed_in_r2scan": {"lattice_angstrom": [[3.854, 3.854, 0.0], [-11.561, 11.561, 0.0], [2.609, -3.05, 38.229]], "species": ["Y", "Y", "Pt", "Y", "Y", "Pt", "Pt", "Pt", "Pt", "Pt", "Pt", "Pt", "Pt", "Pt", "Pt", "Pt", "Pt", "Y", "Y", "Y", "P", "Y", "P", "Pt", "Pt", "Y", "P", "P", "P", "P", "Ga", "Ga", "Ga", "Ga", "Ga", "Ga", "P", "P", "P", "P", "P", "P", "Ga", "Ga", "Ga", "Ga", "Ga", "Ga", "P", "P", "P", "P", "P", "P", "Ga", "Ga", "Ga", "Ga", "Ga", "Ga", "P", "P", "P", "P", "P", "P", "Ga", "Ga", "Ga", "Ga", "Ga", "Ga", "P", "P", "P", "P", "P", "P", "Ga", "Ga", "Ga", "Ga", "Ga", "Ga", "P", "P", "P", "P", "P", "P", "Ga", "Ga", "Ga", "Ga", "Ga", "Ga", "P", "P", "P", "P", "P", "P", "Ga", "Ga", "Ga", "Ga", "Ga", "Ga", "P", "P", "P", "P", "P", "P", "Ga", "Ga", "Ga", "Ga", "Ga", "Ga", "P", "P", "P", "P", "Pt", "P", "Pt", "Ga", "Pt", "Ga", "Ga", "Y", "Y", "Y", "Pt", "Pt", "Y", "Pt", "Pt", "Pt", "Pt", "Pt", "Pt", "Pt", "Pt", "Pt", "Pt", "Pt", "Y", "Y", "Y", "Y", "Pt", "Pt", "Pt", "Pt", "Pt", "Pt", "Pt", "Pt", "Pt", "Y", "Y", "Y", "Y", "Pt", "Pt", "Pt", "Pt", "Pt", "Pt", "Pt", "Pt", "Pt", "Pt", "Pt", "Pt"], "cartesian_positions_angstrom": [[-1.261, 2.373, -15.422], [-9.957, 11.09, -15.297], [-5.126, 10.143, -15.346], [-7.014, 8.182, -15.271], [-4.139, 5.279, -15.308], [0.684, 4.254, -15.304], [-2.2, 7.192, -15.286], [-8.011, 12.997, -15.175], [0.192, 6.641, -13.953], [-5.628, 12.55, -13.806], [-4.556, 7.739, -13.861], [-7.542, 10.669, -13.719], [-1.799, 4.811, -13.783], [-2.642, 9.609, -13.819], [1.161, 1.922, -13.732], [3.023, 3.812, -13.666], [-1.35, 2.452, -12.487], [-5.013, 10.197, -12.455], [-2.223, 7.145, -12.229], [-8.023, 12.991, -12.067], [-7.701, 8.966, -12.092], [0.562, 4.37, -12.177], [-10.925, 12.062, -11.97], [-3.35, 3.978, -11.548], [-9.382, 10.377, -11.447], [-5.684, 7.059, -11.41], [0.075, 2.01, -10.425], [-3.78, 9.276, -10.158], [0.028, 6.052, -10.091], [-3.722, 5.698, -10.102], [-10.216, 9.836, -9.177], [2.016, 5.764, -8.861], [-1.815, 9.475, -8.712], [-1.828, 5.801, -8.713], [2.304, 1.924, -8.97], [-5.375, 9.656, -8.568], [-5.86, 11.705, -7.64], [-9.696, 11.566, -7.586], [1.959, 3.82, -7.533], [-5.841, 7.663, -7.476], [-1.828, 3.825, -7.466], [-1.917, 7.664, -7.319], [-7.802, 7.735, -6.147], [-7.763, 11.54, -6.191], [0.088, 7.694, -6.1], [-3.891, 7.705, -6.075], [0.008, 0.021, -6.147], [0.073, 3.847, -6.122], [-7.708, 9.634, -4.769], [-7.708, 13.488, -4.769], [-3.854, 5.781, -4.769], [-3.854, 9.634, -4.769], [0.0, 1.927, -4.769], [0.0, 5.781, -4.769], [-5.781, 5.781, -3.406], [-5.781, 9.634, -3.406], [1.927, 5.781, -3.406], [-1.927, 5.781, -3.406], [-9.634, 9.634, -3.406], [1.927, 1.927, -3.406], [-5.781, 7.708, -2.044], [-5.781, 11.561, -2.044], [-1.927, 3.854, -2.044], [-1.927, 7.708, -2.044], [-9.634, 11.561, -2.044], [1.927, 3.854, -2.044], [0.0, 7.708, -0.681], [-3.854, 7.708, -0.681], [0.0, 0.0, -0.681], [0.0, 3.854, -0.681], [-3.854, 11.561, -0.681], [-7.708, 11.561, -0.681], [-3.854, 5.781, 0.681], [-3.854, 9.634, 0.681], [0.0, 1.927, 0.681], [0.0, 5.781, 0.681], [-7.708, 9.634, 0.681], [-7.708, 13.488, 0.681], [1.927, 5.781, 2.044], [-1.927, 5.781, 2.044], [-9.634, 9.634, 2.044], [1.927, 1.927, 2.044], [-5.781, 5.781, 2.044], [-5.781, 9.634, 2.044], [-1.927, 3.854, 3.406], [-1.927, 7.708, 3.406], [-9.634, 11.561, 3.406], [1.927, 3.854, 3.406], [-5.781, 7.708, 3.406], [-5.781, 11.561, 3.406], [0.0, 0.0, 4.769], [0.0, 3.854, 4.769], [-3.854, 11.561, 4.769], [-7.708, 11.561, 4.769], [0.0, 7.708, 4.769], [-3.854, 7.708, 4.769], [0.015, 1.924, 6.151], [0.016, 5.782, 6.122], [-7.731, 9.638, 6.132], [-7.708, 13.498, 6.123], [-3.855, 5.775, 6.138], [-3.856, 9.632, 6.116], [-5.788, 9.634, 7.464], [-1.905, 5.757, 7.481], [-1.945, 9.624, 7.498], [1.925, 5.788, 7.513], [-9.597, 13.506, 7.522], [-9.663, 9.669, 7.514], [-1.938, 7.67, 8.839], [-5.813, 11.561, 8.818], [-5.818, 7.722, 8.827], [1.928, 3.87, 8.897], [-1.875, 3.857, 8.882], [-9.602, 11.594, 8.914], [-3.89, 7.685, 10.175], [-3.852, 3.874, 10.177], [-3.914, 11.613, 10.173], [0.018, 0.191, 10.282], [-7.648, 11.544, 10.312], [0.036, 3.744, 10.37], [-3.98, 9.636, 11.42], [-7.677, 13.602, 11.518], [0.222, 5.822, 11.599], [-3.885, 5.768, 11.6], [1.477, 1.895, 11.755], [-7.846, 9.558, 11.784], [-1.205, 2.021, 11.908], [-6.054, 6.376, 12.846], [-9.742, 9.951, 13.201], [0.159, 0.521, 13.503], [-2.573, 3.282, 13.544], [-2.217, 6.912, 13.589], [-5.397, 10.043, 13.746], [0.487, 3.98, 13.75], [-7.403, 8.248, 13.767], [-4.278, 5.082, 13.966], [-8.412, 12.678, 14.067], [-4.89, 7.568, 15.168], [-2.981, 9.446, 15.228], [-1.932, 4.686, 15.459], [-7.845, 10.382, 15.441], [2.766, 3.647, 15.5], [-0.098, 6.559, 15.5], [-5.902, 12.279, 15.483], [0.861, 1.768, 15.577], [-2.58, 7.134, 16.783], [-5.346, 9.901, 16.862], [0.389, 4.191, 16.908], [-7.255, 7.958, 16.894], [-10.205, 10.862, 16.932], [-4.477, 5.193, 16.943], [-1.551, 2.259, 16.968], [-8.264, 12.78, 16.993], [-2.989, 9.476, 18.451], [-5.838, 12.308, 18.434], [2.797, 3.674, 18.429], [-0.12, 6.627, 18.414], [-4.911, 7.563, 18.452], [-7.767, 10.379, 18.419], [0.864, 1.748, 18.449], [-2.045, 4.693, 18.383], [-5.379, 9.927, 19.945], [-8.267, 12.803, 19.943], [0.368, 4.19, 19.903], [-2.508, 7.076, 19.895], [-7.311, 8.005, 19.953], [-10.194, 10.879, 19.884], [-1.557, 2.264, 19.929], [-4.437, 5.158, 19.972], [-4.923, 7.548, 21.491], [-7.776, 10.392, 21.437], [0.867, 1.756, 21.398], [-2.024, 4.66, 21.426], [-2.991, 9.476, 21.479], [-5.852, 12.31, 21.451], [2.788, 3.681, 21.384], [-0.099, 6.586, 21.439]]}}, {"contact_face": "(100)", "contact_strains_percent": [-5.9, -5.9], "area_angstrom2": 59.4, "formula": "Ga32P36Pt40Y16", "electron_barrier_eV": 1.13, "hole_barrier_eV": 1.1, "interface_energy_J_per_m2": 0.04, "k_mesh": [4, 4, 1], "largest_force_eV_per_angstrom": 0.096, "relaxation_settled": true, "thickest_mixed_layer_angstrom": 0.0, "contact_atoms": 56, "contact_atoms_over_3.6_angstrom_from_the_semiconductors": 40, "structure_from_the_learned_potential": {"lattice_angstrom": [[7.707, 0.0, 0.0], [0.0, 7.707, 0.0], [-3.839, -3.861, 39.148]], "species": ["Pt", "Pt", "Pt", "Pt", "Pt", "Pt", "Pt", "Pt", "Pt", "Pt", "Pt", "Pt", "Y", "Y", "Y", "Y", "P", "P", "P", "P", "Ga", "Ga", "Ga", "Ga", "P", "P", "P", "P", "Ga", "Ga", "Ga", "Ga", "P", "P", "P", "P", "Ga", "Ga", "Ga", "Ga", "P", "P", "P", "P", "Ga", "Ga", "Ga", "Ga", "P", "P", "P", "P", "Ga", "Ga", "Ga", "Ga", "P", "P", "P", "P", "Ga", "Ga", "Ga", "Ga", "P", "P", "P", "P", "Ga", "Ga", "Ga", "Ga", "P", "P", "P", "P", "Ga", "Ga", "Ga", "Ga", "P", "P", "P", "P", "Y", "Y", "Y", "Y", "Pt", "Pt", "Pt", "Pt", "Pt", "Pt", "Pt", "Pt", "Pt", "Pt", "Pt", "Pt", "Y", "Y", "Y", "Y", "Pt", "Pt", "Pt", "Pt", "Pt", "Pt", "Pt", "Pt", "Pt", "Pt", "Pt", "Pt", "Y", "Y", "Y", "Y", "Pt", "Pt", "Pt", "Pt"], "cartesian_positions_angstrom": [[7.687, 3.85, -14.518], [3.836, 3.85, -14.518], [5.762, 5.775, -14.514], [5.762, 1.925, -14.514], [3.837, 7.704, -14.508], [7.687, 7.704, -14.508], [1.909, 5.775, -14.505], [1.909, 1.926, -14.506], [7.677, 5.766, -12.584], [7.677, 1.936, -12.584], [3.842, 5.766, -12.584], [3.842, 1.936, -12.584], [1.908, 7.704, -11.878], [5.762, 7.704, -11.828], [1.908, 3.85, -11.816], [5.762, 3.85, -11.762], [-0.0, 1.91, -10.284], [0.0, 5.778, -10.284], [3.853, 1.911, -10.284], [3.854, 5.78, -10.284], [1.93, 5.785, -8.875], [1.929, 1.923, -8.875], [5.784, 5.784, -8.87], [5.783, 1.923, -8.87], [5.783, 3.853, -7.496], [1.927, 3.853, -7.499], [1.927, -0.0, -7.494], [5.782, -0.0, -7.491], [3.853, 3.855, -6.125], [3.853, 0.001, -6.122], [0.003, 3.855, -6.124], [0.002, 0.001, -6.122], [3.854, 5.781, -4.769], [3.854, 1.927, -4.769], [0.0, 5.781, -4.769], [0.0, 1.927, -4.769], [5.781, 1.927, -3.406], [5.781, 5.781, -3.406], [1.927, 1.927, -3.406], [1.927, 5.781, -3.406], [5.781, 3.854, -2.044], [5.781, 0.0, -2.044], [1.927, 3.854, -2.044], [1.927, 0.0, -2.044], [0.0, 0.0, -0.681], [0.0, 3.854, -0.681], [3.854, 0.0, -0.681], [3.854, 3.854, -0.681], [0.0, 1.927, 0.681], [0.0, 5.781, 0.681], [3.854, 1.927, 0.681], [3.854, 5.781, 0.681], [1.927, 5.781, 2.044], [1.927, 1.927, 2.044], [5.781, 5.781, 2.044], [5.781, 1.927, 2.044], [1.927, 0.0, 3.406], [1.927, 3.854, 3.406], [5.781, 0.0, 3.406], [5.781, 3.854, 3.406], [3.854, 3.854, 4.769], [3.854, 0.0, 4.769], [7.708, 3.854, 4.769], [7.708, 0.0, 4.769], [3.852, 5.78, 6.134], [3.852, 1.926, 6.134], [7.706, 5.78, 6.134], [7.706, 1.926, 6.134], [5.779, 5.781, 7.488], [5.78, 1.927, 7.488], [1.926, 1.927, 7.492], [1.926, 5.781, 7.492], [5.779, 7.707, 8.859], [5.779, 3.853, 8.858], [1.925, 3.853, 8.864], [1.925, 7.707, 8.864], [-0.006, 3.853, 10.238], [3.858, 3.853, 10.238], [3.857, 7.706, 10.239], [-0.006, 7.706, 10.239], [3.874, 1.924, 11.649], [7.71, 1.924, 11.649], [3.878, 5.778, 11.649], [0.007, 5.777, 11.649], [1.922, 3.844, 13.153], [1.922, 7.697, 13.16], [5.776, 7.697, 13.228], [5.776, 3.843, 13.225], [3.835, 5.77, 13.951], [3.835, 1.918, 13.951], [0.006, 5.77, 13.951], [0.007, 1.918, 13.951], [5.777, 1.916, 15.872], [3.846, 7.696, 15.874], [-0.003, 7.697, 15.874], [-0.002, 3.843, 15.875], [3.846, 3.843, 15.875], [5.777, 5.769, 15.872], [1.923, 5.769, 15.882], [1.923, 1.915, 15.883], [5.775, 3.843, 18.062], [5.775, 7.697, 18.061], [1.921, 3.843, 18.069], [1.921, 7.696, 18.068], [-0.005, 5.772, 18.096], [-0.005, 1.918, 18.096], [3.849, 5.772, 18.096], [3.849, 1.918, 18.096], [5.778, 5.769, 20.254], [5.778, 1.917, 20.254], [1.924, 5.769, 20.254], [1.924, 1.917, 20.254], [-0.005, 3.844, 20.257], [-0.005, 7.698, 20.254], [3.851, 3.844, 20.257], [3.851, 7.698, 20.254], [5.776, 3.843, 22.452], [5.776, 7.697, 22.444], [1.922, 3.843, 22.445], [1.922, 7.697, 22.441], [-0.004, 5.772, 22.415], [-0.004, 1.918, 22.415], [3.85, 5.772, 22.415], [3.85, 1.918, 22.415]]}, "structure_relaxed_in_r2scan": {"lattice_angstrom": [[7.707, 0.0, 0.0], [0.0, 7.707, 0.0], [-3.851, -3.859, 39.183]], "species": ["Pt", "Pt", "Pt", "Pt", "Pt", "Pt", "Pt", "Pt", "Pt", "Pt", "Pt", "Pt", "Y", "Y", "Y", "Y", "P", "P", "P", "P", "Ga", "Ga", "Ga", "Ga", "P", "P", "P", "P", "Ga", "Ga", "Ga", "Ga", "P", "P", "P", "P", "Ga", "Ga", "Ga", "Ga", "P", "P", "P", "P", "Ga", "Ga", "Ga", "Ga", "P", "P", "P", "P", "Ga", "Ga", "Ga", "Ga", "P", "P", "P", "P", "Ga", "Ga", "Ga", "Ga", "P", "P", "P", "P", "Ga", "Ga", "Ga", "Ga", "P", "P", "P", "P", "Ga", "Ga", "Ga", "Ga", "P", "P", "P", "P", "Y", "Y", "Y", "Y", "Pt", "Pt", "Pt", "Pt", "Pt", "Pt", "Pt", "Pt", "Pt", "Pt", "Pt", "Pt", "Y", "Y", "Y", "Y", "Pt", "Pt", "Pt", "Pt", "Pt", "Pt", "Pt", "Pt", "Pt", "Pt", "Pt", "Pt", "Y", "Y", "Y", "Y", "Pt", "Pt", "Pt", "Pt"], "cartesian_positions_angstrom": [[7.701, 3.85, -14.537], [3.849, 3.85, -14.538], [5.775, 5.766, -14.54], [5.775, 1.934, -14.54], [3.851, 7.704, -14.517], [7.699, 7.704, -14.517], [1.921, 5.768, -14.529], [1.921, 1.932, -14.529], [7.689, 5.749, -12.598], [7.689, 1.952, -12.598], [3.861, 5.748, -12.598], [3.861, 1.952, -12.598], [1.922, 7.704, -12.034], [5.775, 7.704, -11.991], [1.922, 3.85, -11.874], [5.776, 3.85, -11.757], [-0.001, 1.917, -10.302], [-0.001, 5.782, -10.302], [3.853, 1.917, -10.302], [3.853, 5.782, -10.302], [1.927, 5.78, -8.894], [1.927, 1.925, -8.894], [5.781, 5.787, -8.889], [5.78, 1.918, -8.889], [5.78, 3.853, -7.504], [1.926, 3.853, -7.504], [1.926, -0.001, -7.509], [5.78, -0.001, -7.502], [3.853, 3.854, -6.136], [3.851, -0.0, -6.134], [0.001, 3.854, -6.136], [0.003, -0.0, -6.134], [3.854, 5.781, -4.769], [3.854, 1.927, -4.769], [0.0, 5.781, -4.769], [0.0, 1.927, -4.769], [5.781, 1.927, -3.406], [5.781, 5.781, -3.406], [1.927, 1.927, -3.406], [1.927, 5.781, -3.406], [5.781, 3.854, -2.044], [5.781, 0.0, -2.044], [1.927, 3.854, -2.044], [1.927, 0.0, -2.044], [0.0, 0.0, -0.681], [0.0, 3.854, -0.681], [3.854, 0.0, -0.681], [3.854, 3.854, -0.681], [0.0, 1.927, 0.681], [0.0, 5.781, 0.681], [3.854, 1.927, 0.681], [3.854, 5.781, 0.681], [1.927, 5.781, 2.044], [1.927, 1.927, 2.044], [5.781, 5.781, 2.044], [5.781, 1.927, 2.044], [1.927, 0.0, 3.406], [1.927, 3.854, 3.406], [5.781, 0.0, 3.406], [5.781, 3.854, 3.406], [3.854, 3.854, 4.769], [3.854, 0.0, 4.769], [7.708, 3.854, 4.769], [7.708, 0.0, 4.769], [3.853, 5.78, 6.133], [3.853, 1.926, 6.133], [7.707, 5.78, 6.133], [7.707, 1.926, 6.133], [5.78, 5.779, 7.498], [5.78, 1.924, 7.498], [1.926, 1.925, 7.5], [1.926, 5.779, 7.5], [5.78, 7.705, 8.867], [5.78, 3.851, 8.867], [1.926, 3.851, 8.866], [1.926, 7.705, 8.866], [-0.005, 3.85, 10.252], [3.857, 3.85, 10.252], [3.856, 7.704, 10.252], [-0.004, 7.704, 10.252], [3.859, 1.922, 11.663], [7.704, 1.922, 11.663], [3.859, 5.776, 11.663], [-0.004, 5.776, 11.663], [1.925, 3.847, 13.17], [1.925, 7.7, 13.185], [5.779, 7.7, 13.375], [5.779, 3.846, 13.368], [3.824, 5.771, 13.957], [3.824, 1.922, 13.957], [0.025, 5.771, 13.957], [0.025, 1.922, 13.957], [5.778, 1.92, 15.877], [3.842, 7.7, 15.891], [0.007, 7.7, 15.891], [0.007, 3.846, 15.894], [3.842, 3.846, 15.894], [5.778, 5.772, 15.877], [1.924, 5.772, 15.895], [1.924, 1.92, 15.895], [5.778, 3.845, 18.081], [5.778, 7.699, 18.078], [1.924, 3.845, 18.093], [1.924, 7.699, 18.09], [-0.003, 5.771, 18.098], [-0.003, 1.919, 18.098], [3.852, 5.771, 18.098], [3.852, 1.919, 18.098], [5.778, 5.771, 20.261], [5.778, 1.919, 20.261], [1.924, 5.771, 20.269], [1.924, 1.919, 20.269], [-0.004, 3.845, 20.281], [-0.003, 7.699, 20.269], [3.852, 3.845, 20.281], [3.852, 7.699, 20.269], [5.778, 3.845, 22.463], [5.778, 7.698, 22.45], [1.924, 3.845, 22.462], [1.924, 7.698, 22.447], [-0.004, 5.771, 22.443], [-0.004, 1.918, 22.443], [3.853, 5.771, 22.443], [3.853, 1.918, 22.443]]}}], "notes_on_the_results": {"notes": ["in cells 2 and 4 the two interfaces together are rich in the semiconductor's anions, as the search could choose among a face's endings and add atoms; a real contact with fewer to draw on could have another barrier", "in 1 of its 4 cells the two crystals have mixed, so the interface isn't abrupt: the barrier there is that of the mixed layer found, and not of the contact's own crystal and face, and the interface energy includes the heat of that reaction, as far as this thin cell and short search let it go", "the search could add or remove atoms at the chemical potentials given, as if from a reservoir, and the interface energy includes what that gained; had the two crystals been their only source, with pure elements left over, the same cells would give 1.10 J/m², or less if those elements reacted in turn"]}, "run_times": ["structure search with the learned potential PET-MAD, 5 runs (124 to 181 atoms): 450 to 1,154 s each on 16 vCPUs (AMD EPYC, Intel Xeon).", "r²SCAN relaxation in our DFT code, 4 runs (124 to 181 atoms): 187 to 579 s each on 16 vCPUs (AMD EPYC, Intel Xeon).", "r²SCAN single point in our DFT code (181 atoms): 1,096 s on 16 vCPUs (AMD EPYC).", "r²SCAN single point in our DFT code, 2 runs (124 to 143 atoms): 134 to 263 s each on 16 vCPUs (AMD EPYC).", "r²SCAN single point in our DFT code (177 atoms): 121 s on 60 vCPUs (AMD EPYC)."]}